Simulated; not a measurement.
{"property": "capture of carriers at a defect's level", "host": "α-Al₂O₃", "formula": "Al2O3", "space_group": "R-3c", "defect": "C on a site of Al next to C on a site of Al", "symbol": "C_Al–C_Al", "level": "(-1/-2)", "method": "Every value is calculated by DFT, and not measured, in our plane-wave PAW DFT code. Each is under its method's name: the screened hybrid HSE06; DD-r²SCAN, which is r²SCAN with a share of 1/ε∞ = 0.322 of unscreened exact exchange; the middle-range hybrid HISS; or plain r²SCAN, whose gap is too narrow. The cell has 190 sites, on r²SCAN's lattice, with one mean-value k-point and smooth cutoffs centred on 510 eV (HSE06 and HISS) and 540 eV (DD-r²SCAN and r²SCAN). Each charge's start came from a search of many sites, shapes and spins in r²SCAN and HSE06, on an earlier build. HSE06 relaxed those starts. To find two states that a downhill path joins, one charge's structure is then given the other charge and relaxed. Each method relaxed both states at those spins, and followed each along the line through the minima, with closed shells kept unpolarised. Lower electronic states were searched for at both minima's structures, and not at the other points. The points take a looser SCF tolerance than the default, which moved a test's energy by under 0.2 meV. Where the carrier leaves its orbital on the defect, the difference of the two curves is extended as a straight line. Levels have Kumagai and Oba's correction (Phys. Rev. B 89, 195205), and count from that method's own band edges. The ions beyond the cell are added, as a second vibration that a point charge displaces, to the relaxation energies, Huang–Rhys factors, light, barriers and cross-sections. Cross-sections follow Alkauskas, Yan and Van de Walle (Phys. Rev. B 90, 075202), on each method's anharmonic curves. All take HSE06's electron–phonon coupling with the bands within 26 meV of the edge, uncorrected for the cell's charge, and a point charge's Sommerfeld factor at HSE06's harmonic mean mass. That analysis is by our own code. There is no spin–orbit coupling, dispersion term, vibrational entropy or narrowing of the gap by vibrations.", "lab_check": {"result": "This kind missed most of the marks that were set before it was compared with measurements. Only its levels passed. The figures are HSE06's, mostly for Si, Ge and GaN, and no gate oxide or silicon nitride was checked.", "levels": "Passed in HSE06 and DD-r²SCAN, and missed in the other two. 55 of 57 were found, and missed by 0.13 eV on average (10% of the gap), and by up to 0.67. DD-r²SCAN's missed by 0.13, HISS's by 0.18 and r²SCAN's by 0.28. Differences within a host missed by 0.14 eV, which is 90% of their mean size, though those over 0.2 eV had the right sign in 93% of pairs. The only three in oxides (Ga₂O₃ and ZnO) were all about 0.4 eV too shallow (34 to 71% of their depth). HSE06's gaps of GaN and AlN are 8% too narrow, and the other hybrids' 5 to 16% too wide. Oxides' gaps may be further off.", "relaxation_energies": "Missed. 20 were too large by 0.17 eV on average (53% of the measured mean), as an offset and not a factor, and the other hybrids' were larger still. In GaN about 0.07 eV of that comes from how the measured ones are defined. Changes within a host were good to 28%, and those over 0.1 eV had the right sign in 96% of pairs. Ten phonon energies were 37% too low, largely as they leave out the ions beyond the cell.", "light": "Missed. All 16 energies were too low, by 0.45 eV on average (17%; DD-r²SCAN's missed by 12% and HISS's by 11%) and by up to 1.3 in ZnO, though changes over 0.2 eV within a host all had the right sign. Ten widths in GaN were within 11% on average, but their order was unreliable.", "cross_sections": "Missed badly. 30 of 44 got a value. The 16 that release under three times their relaxation energy were off by a median factor of 10, and by up to 10⁵. The other 14 were off by a median factor of about 6,000, and by up to 10¹⁰ or more, nearly all too low, as were all 7 at attractive centres.", "barriers": "Missed. The cross-sections' own had a value for only 11, which missed by 0.02 eV on average, or as much as their size. Of the 16 classical barriers on the curves, 8 were under 0.1 eV, and the rest were 0.12 to 2.3 eV. So a high barrier or a small cross-section here doesn't show that the real capture is slow."}, "known_error": "A random sample, of 69 levels of 25 defects, was repeated in HSE06 in a cell about twice as large, at one k-point. In gaps over 2 eV the levels moved by 0.3% of the gap on average, the relaxation energies by 1.5% of their mean and the barriers by 5% of theirs. In narrower gaps those were 1.3%, 7% and 27%, the last mostly in a few cases. Cross-sections typically moved under twofold, but at worst by over 10⁵ (in Ge). By the later, fuller set of those repeats, about one in nine distances between the minima, and one in seven Huang–Rhys factors, moved by 10% or more. Searching 26 crossings in all coordinates changed their barriers by about 20% of their mean, and lowered 5 by over 0.1 eV. In a small cell, VASP's HSE06 repeated 172 sums of the two relaxation energies to 0.3% of their mean in the wider gaps, and to 0.5% in the narrower. In one more it ended in another electronic state, and was 55% higher. A barrier that rests on an extended curve is rough. Searching 61 defects again, with three times the random moves, found a lower state at 7 of their 183 stable charges (4%).", "definitions": "Q is the mass-weighted distance along the straight line from the higher charge's minimum (x = 0) to the lower's (x = 1). A charge's relaxation energy is its energy at the other's structure above its own minimum. Its phonon energy is from the cell's curvature along Q about that minimum, and its Huang–Rhys factor counts the phonons in its relaxation. A barrier on the curves is the least classical energy at which the two states meet, with the carrier at its band's edge. Tunnelling or a crossing off the line can make a real activation energy far lower, and a repulsive centre's field adds to it. Marcus's is (released − λ)²/4λ, for the mean relaxation energy λ, where the two are within twofold. A capture is inverted if it releases more than the final charge's relaxation energy. Light's energies are vertical ones, between the level and that band's edge. They're given where they lie in the gap and both charges keep the carrier on the defect, and don't show that it glows. A width is at half height, for a Gaussian. It takes one vibration along the line for all those in the cell, and so is narrower than they would give wherever soft and stiff ones both take part. A cross-section is for direct capture by many phonons alone, into one final structure, and is the coefficient over √(3kT/m), with the density-of-states mass. It leaves out capture through excited or hydrogen-like states, other vibrations, Auger capture and light, so a real one can be far larger. The carrier is taken to be in its band, though many oxides trap holes by themselves. A host's atom between the sites, with an empty site beside it, has sometimes just swung aside by about 1 Å, with its bonds whole. A small v is a vacancy.", "notes_with_values_in_HSE06_unless_they_name_another_method": ["Some of these results are doubtful; see the notes after them."], "band_gap_eV": {"HSE06": 8.11, "DD-r²SCAN": 10.15, "HISS": 9.45, "r²SCAN": 7.15}, "level_above_valence_band_eV": {"HSE06": 4.37, "DD-r²SCAN": 5.47, "HISS": 4.97, "r²SCAN": 3.64}, "distance_between_the_minima_u½Å": {"HSE06": 1.06, "DD-r²SCAN": 1.1, "HISS": 1.09, "r²SCAN": 1.04}, "longest_move_of_an_atom_Å": {"HSE06": 0.08, "DD-r²SCAN": 0.08, "HISS": 0.08, "r²SCAN": 0.07}, "part_of_each_relaxation_energy_from_ions_beyond_the_cell_eV": 0.39, "states": [{"charge": -1, "net_spin_μB": 1, "structure_in_HSE06": "One C lies between the sites, with 2 O at 1.26 to 1.34 Å and 1 C at 1.38 Å. One C lies between the sites, with 2 O at 1.26 to 1.34 Å and 1 C at 1.38 Å. A 6-fold site of Al is empty, 1.80 Å from the C and 1.27 Å from the C. A 6-fold site of Al is empty, 1.27 Å from the C and 1.80 Å from the C. The two empty sites are 2.79 Å apart. Those two atoms are 1.38 Å apart.", "relaxation_energy_eV": {"HSE06": 1.32, "DD-r²SCAN": 1.43, "HISS": 1.43, "r²SCAN": 1.25}, "phonon_energy_meV": {"HSE06": 83, "DD-r²SCAN": 85, "HISS": 86, "r²SCAN": 82}, "Huang_Rhys_factor": {"HSE06": 15.0, "DD-r²SCAN": 16.0, "HISS": 16.0, "r²SCAN": 14.0}}, {"charge": -2, "net_spin_μB": 0, "structure_in_HSE06": "One C lies between the sites, with 1 C at 1.30 Å and 2 O at 1.31 to 1.41 Å. One C lies between the sites, with 1 C at 1.30 Å and 2 O at 1.31 to 1.41 Å. A 6-fold site of Al is empty, 1.78 Å from the C and 1.26 Å from the C. A 6-fold site of Al is empty, 1.26 Å from the C and 1.78 Å from the C. The two empty sites are 2.79 Å apart. Those two atoms are 1.30 Å apart.", "relaxation_energy_eV": {"HSE06": 1.36, "DD-r²SCAN": 1.46, "HISS": 1.46, "r²SCAN": 1.31}, "phonon_energy_meV": {"HSE06": 85, "DD-r²SCAN": 87, "HISS": 88, "r²SCAN": 85}, "Huang_Rhys_factor": {"HSE06": 15.0, "DD-r²SCAN": 16.0, "HISS": 16.0, "r²SCAN": 14.0}}], "electron_capture": {"reaction": "C_Al–C_Al(-1) + e⁻ → C_Al–C_Al(-2)", "centre": "repulsive", "energy_released_eV": {"HSE06": 3.74, "DD-r²SCAN": 4.68, "HISS": 4.48, "r²SCAN": 3.51}, "Marcus's_barrier_eV": {"HSE06": 1.07, "DD-r²SCAN": 1.81, "HISS": 1.59, "r²SCAN": 0.97}, "emitted_light_eV": {"HSE06": 2.38, "DD-r²SCAN": 3.22, "HISS": 3.02, "r²SCAN": 2.2}, "its_width_at_0_K_eV": {"HSE06": 0.83, "DD-r²SCAN": 0.86, "HISS": 0.86, "r²SCAN": 0.82}, "absorbed_light_that_frees_the_carrier_eV": {"HSE06": 5.07, "DD-r²SCAN": 6.11, "HISS": 5.91, "r²SCAN": 4.76}, "doubts_on_the_cross_section": "The coupling along the line is very weak, as it is where symmetry forbids it, so other vibrations, or a band just past the edge, may carry the capture.", "direct_multiphonon_cross_section_at_300_K_cm²": {"HSE06": "under 1e-24", "DD-r²SCAN": "under 1e-24", "HISS": "under 1e-24", "r²SCAN": "under 1e-24"}, "in_HSE06": {"coupling_eV_per_u½Å": 0.0001, "coupling_taken_at": "C_Al–C_Al(-2)", "Sommerfeld_factor_at_300_K": 0.011}}, "hole_capture": {"reaction": "C_Al–C_Al(-2) + h⁺ → C_Al–C_Al(-1)", "centre": "attractive", "energy_released_eV": {"HSE06": 4.37, "DD-r²SCAN": 5.47, "HISS": 4.97, "r²SCAN": 3.64}, "barrier_rests_on_an_extended_curve_in": "DD-r²SCAN, HISS and r²SCAN", "barrier_on_the_curves_eV": {"DD-r²SCAN": "over 2.5", "HISS": "over 2.5"}, "Marcus's_barrier_eV": {"HSE06": 1.71, "DD-r²SCAN": "over 2.5", "HISS": 2.14, "r²SCAN": 1.09}, "emitted_light_eV": {"HSE06": 3.05, "DD-r²SCAN": 4.04, "HISS": 3.53, "r²SCAN": 2.39}, "its_width_at_0_K_eV": {"HSE06": 0.81, "DD-r²SCAN": 0.84, "HISS": 0.85, "r²SCAN": 0.77}, "absorbed_light_that_frees_the_carrier_eV": {"HSE06": 5.74, "DD-r²SCAN": 6.93, "HISS": 6.42, "r²SCAN": 4.95}, "doubts_on_the_cross_section": "In HSE06 the capture releases over three times its relaxation energy, where one vibration gives far too little, and other routes usually take over. An attractive centre often captures much faster through its hydrogen-like states.", "direct_multiphonon_cross_section_at_300_K_cm²": {"HSE06": 2e-24, "DD-r²SCAN": "under 1e-24", "HISS": "under 1e-24", "r²SCAN": 1.7e-21}, "in_HSE06": {"coupling_eV_per_u½Å": 0.021, "coupling_taken_at": "C_Al–C_Al(-1)", "Sommerfeld_factor_at_300_K": 31.0, "coefficient_at_300_K_cm³_per_s": 1.6e-17, "cross_section_cm²": {"150 K": 2.3e-24, "450 K": 5.6e-24}, "its_activation_energy_near_300_K_eV": 0.03}}, "agreement_between_methods": {"the_level_lies": {"in the gap's upper half": "HSE06, DD-r²SCAN, HISS and r²SCAN"}, "the_lower_barrier_on_the_curves_is": {"the electron's": "HSE06, DD-r²SCAN, HISS and r²SCAN"}, "the_electron's_capture_is": {"inverted": "HSE06, DD-r²SCAN, HISS and r²SCAN"}, "the_hole's_capture_is": {"inverted": "HSE06, DD-r²SCAN, HISS and r²SCAN"}, "range_of_λ_among_the_hybrids_as_percent_of_its_mean": 7}, "atoms_in_HSE06": {"orbital_that_takes_the_carrier": "By Löwdin's projections at x = 0.5 and one k-point, which can make like atoms differ, it has 28% on C1 (mostly p), 28% on C2 (mostly p), 12% on O1 (mostly p) and 12% on O2 (mostly p), and 0% on the half of the atoms that is furthest from the defect.", "bonds_and_near_distances_that_change_most_Å_from_-1_to_-2": ["O3–Al3 2.164 → 2.073", "O4–Al4 2.164 → 2.074", "O2–Al2 1.993 → 1.908", "Al1–O1 1.993 → 1.908", "C1–C2 1.383 → 1.304", "O3–C2 1.343 → 1.406"], "columns": "atom | place at x = 0, in Å from the defect's middle | move to x = 1, in Å | moments at x = 0 and 1, in μB | Bader charges likewise", "nearest_atoms": ["C1 | -0.62 -0.27 0.14 | 0.04 0.01 0.01 | 0.25 0.00 | 1.50 1.19", "C2 | 0.62 0.27 -0.14 | -0.04 -0.01 -0.01 | 0.25 0.00 | 1.50 1.19", "O3 | 1.30 1.00 0.76 | 0.03 0.01 0.02 | 0.05 0.00 | -1.44 -1.46", "O4 | -1.30 -1.00 -0.76 | -0.03 -0.01 -0.02 | 0.05 0.00 | -1.44 -1.46", "O5 | -1.80 1.55 -1.11 | -0.04 0.03 -0.02 | 0.02 0.00 | -1.69 -1.70", "O6 | 1.80 -1.55 1.11 | 0.04 -0.03 0.02 | 0.02 0.00 | -1.69 -1.70", "O7 | 1.05 2.83 -1.18 | -0.01 0.00 -0.01 | 0.00 0.00 | -1.70 -1.70", "O8 | -1.05 -2.83 1.18 | 0.01 0.00 0.01 | 0.00 0.00 | -1.70 -1.70", "O9 | 0.77 -2.64 -1.24 | 0.01 -0.02 0.01 | 0.00 0.00 | -1.70 -1.70", "O10 | -0.77 2.64 1.24 | -0.01 0.02 -0.01 | 0.00 0.00 | -1.70 -1.70", "Al1 | 0.15 -1.41 -2.43 | 0.00 0.03 0.06 | 0.01 0.00 | 2.59 2.59", "Al2 | -0.15 1.41 2.43 | 0.00 -0.03 -0.06 | 0.01 0.00 | 2.59 2.59", "Al3 | 2.35 2.76 0.08 | -0.05 -0.06 0.02 | 0.00 0.00 | 2.59 2.59", "Al4 | -2.35 -2.76 -0.08 | 0.05 0.06 -0.02 | 0.00 0.00 | 2.59 2.58"]}, "curves_in_HSE06": {"columns": "x | Q in u½Å | the cell's energy in eV above its own minimum, of C_Al–C_Al(-1) | of C_Al–C_Al(-2). Brackets mark a point that the curve leaves out, as one charge's electrons are changing their state there or before it, and a dash one that wasn't obtained.", "points": ["-1.66 | -1.76 | 2.603 | 6.642", "-1.22 | -1.29 | 1.402 | 4.670", "-0.80 | -0.85 | 0.601 | 3.092", "-0.39 | -0.41 | 0.141 | 1.851", "0.00 | 0.00 | 0.000 | 0.969", "0.25 | 0.27 | 0.058 | 0.548", "0.50 | 0.53 | 0.233 | 0.245", "0.75 | 0.80 | 0.524 | 0.062", "1.00 | 1.06 | 0.930 | 0.000", "1.38 | 1.47 | 1.762 | 0.143", "1.78 | 1.89 | 2.902 | 0.604", "2.18 | 2.31 | 4.304 | 1.405", "2.59 | 2.75 | (5.952) | 2.607"]}, "host_crystal": {"primitive_cell_Å": ["-4.7596 0.0000 0.0000", "2.3798 -4.1219 0.0000", "-2.3798 1.3740 4.3321"], "supercell_matrix": [[-2, -3, -1], [0, 2, -1], [3, 0, -1]], "nearest_image_Å": 12.7, "means_over_directions_in_r²SCAN": {"optical_permittivity": 3.1, "static_permittivity": 10.1, "mean_longitudinal_optical_phonon_meV": 108}, "masses_of_one_band_and_valley_in_HSE06": {"electron": {"density_of_states": 0.38, "harmonic_mean": 0.38}, "hole": {"density_of_states": 2.1, "harmonic_mean": 0.9}}}, "notes_on_the_results": {"notes_with_values_in_HSE06_unless_they_name_another_method": ["This C_Al–C_Al(-1) lies 0.64 eV above the lowest that was found at that charge, and so is metastable. The level between the two charges' lowest states is at 5.01 eV from the valence band's edge.", "In C_Al–C_Al(-1), C has left its site.", "C_Al–C_Al(-1) is never the lowest charge (a negative U), by at least 0.37 eV: 0 and -2 are equal at 5.38 eV from the valence band's edge.", "In C_Al–C_Al(-2), C has left its site."]}, "run_times": ["HSE06 relaxation and search for lower electronic states in our DFT code, 4 runs (190 atoms): 19 to 30 s each on one H100.", "HSE06 in our DFT code: both charges' relaxations, the points of both curves, and the searches for lower electronic states (190 atoms): 166 s on one H100.", "HSE06 relaxation of the perfect supercell, and band edges in the primitive cell, in our DFT code (190 atoms): 22 s on one H200.", "HSE06 electron–phonon couplings with the band edges in our DFT code (190 atoms): 116 s on one H100.", "DD-r²SCAN in our DFT code: both charges' relaxations, the points of both curves, and the searches for lower electronic states (190 atoms): 181 s on one H100.", "DD-r²SCAN relaxation of the perfect supercell, and band edges in the primitive cell, in our DFT code (190 atoms): 14 s on one H200.", "HISS in our DFT code: both charges' relaxations, the points of both curves, and the searches for lower electronic states (190 atoms): 234 s on one H100.", "HISS relaxation of the perfect supercell, and band edges in the primitive cell, in our DFT code (190 atoms): 28 s on one H200.", "r²SCAN in our DFT code: both charges' relaxations, the points of both curves, and the searches for lower electronic states (190 atoms): 638 s on 32 vCPUs (Intel Xeon 6975P-C).", "r²SCAN relaxation of the perfect supercell, and band edges in the primitive cell, in our DFT code (190 atoms): 12 s on 32 vCPUs (AMD EPYC)."]}